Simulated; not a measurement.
{"formula": "Mo2BC", "space_group": "Cmcm", "property": "sound speeds, the Debye temperature, and rough estimates of the thermal conductivity", "method": {"name": "Christoffel's equation for sound, starting from the crystal as relaxed in RPBE", "program": "dft", "run_in": "RPBE", "by_quantity": ["Debye temperature, longitudinal speed of sound, transverse speed of sound: RPBE, from the elastic constants"], "in_general": "The elastic constants, from strained cells in the ground state's own method, give the speeds and the Debye temperature. Cahill's model gives the conductivity of a glass, and Slack's formula a rough one for the crystal, with no scattering calculated and the anharmonicity guessed from Poisson's ratio. In our test on 51 measured crystals, with r²SCAN's elastic constants, Slack's was typically off by a factor of 2.6, either way. The ground state's own program gives the stresses. Our own scripts fit the elastic constants to them, and apply the published formulas."}, "structure": {"cell": {"a": 3.119, "b": 17.555, "c": 3.082}, "sites": [["Mo", "4c", 0, 0.0719, 0.25], ["Mo", "4c", 0, 0.3144, 0.25], ["B", "4c", 0, 0.4719, 0.25], ["C", "4c", 0, 0.1911, 0.25]], "relaxed_in": "RPBE", "starting_structure": "a calculated one from the Materials Project"}, "values": {"longitudinal_sound_speed_of_a_polycrystal_in_km/s": 8.05, "shear_sound_speed_of_a_polycrystal_in_km/s": 4.63, "Debye_mean_of_the_sound_speeds_in_km/s": 5.13, "highest_sound_speed_in_any_direction_in_km/s": 8.5, "lowest_sound_speed_in_any_direction_in_km/s": 4.33, "acoustic_impedance_of_a_polycrystal_in_MRayl": 68.0, "Debye_temperature_from_the_elastic_constants_in_K": 696, "least_lattice_thermal_conductivity_at_300_K_by_Cahill's_model_in_W/(m_K)": 1.48, "lattice_thermal_conductivity_at_300_K_by_Slack's_formula_in_W/(m_K)": null}, "notes_on_the_results": {"notes": ["Sound, from the elastic constants by the DFT code's RPBE: in a polycrystal 8.05 km/s lengthwise and 4.63 in shear, from a bulk modulus of 306 GPa, a shear modulus of 181 GPa and a density of 8.45 g/cm³. Its acoustic impedance is 68.0 MRayl.", "The three waves' speeds in km/s are 7.75, 5.39 and 4.52 along a; 7.92, 4.52 and 4.46 along b; 8.00, 5.39 and 4.46 along c. Over all directions they range from 4.33 to 8.50.", "Debye temperature: 696 K, from a mean speed of 5.13 km/s, which is over the single crystal's directions and weights the slowest waves most.", "Cahill's model gives 1.48 W/(m K) at 300 K for the conductivity that its lattice would have as a glass, which is roughly the least that it could have.", "In RPBE it is a metal, whose electrons carry and scatter heat, so Slack's estimate is left out."]}, "run_times": {"this_calculation": ["RPBE relaxation in a fixed cell for the elastic constants, 6 runs (8 atoms, 22×22×22 k-mesh, 5 steps): 79 s to 2.8 min each on 16 vCPUs, summing to 10 min."]}}